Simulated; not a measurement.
{"material": "amorphous W₇₅Al₁₈Ta₇", "nominal_atomic_percent": {"Al": 18.0, "Ta": 7.0, "W": 75.0}, "how_its_cells_were_made": "The learned potential PET-MAD-S 1.6 cooled 6 melts of about 100 atoms (starting temperature 3100 to 3600 K) at 38 to 120 K/ps, with its pressure corrected to DFT's, to 45% of their starting temperature, and then to 300 K in a few ps. VASP, in r²SCAN at one k-point, without spin, then relaxed each glass's atoms and volume at 0 K. So fast a quench leaves more disorder than a real glass has, and the composition may really crystallise or unmix.", "cells": 6, "density": {"method": "The volume that VASP's r²SCAN gave after the learned potential's quench.", "known_error": "Against 31 measured amorphous metals it was 3% high on average, and its root-mean-square error in a change was 9%.", "g_per_cm3": 15.9}, "resistivity": {"method": "Calculated by the Kubo–Greenwood formula, in r²SCAN without spin, by our plane-wave PAW DFT code, at 500 eV on a shifted 3×3×3 mesh. The formula's delta function is broadened to a half-width of 0.1 eV at 1/e of its height. The cells' conductivities are averaged over the axes and then over the cells. The structure is VASP's relaxed one, with no thermal motion, so the temperature enters only by the Fermi function. Spin–orbit coupling, localisation beyond the cell, and a real sample's impurities, voids and surfaces are left out.", "known_error": "It narrowly missed our bar on 93 measured amorphous metals with under 40% of Mn, Fe and Co. It was about 10% low on average, and the root-mean-square error of the logarithm was 26% (32% among films), against 53% for one constant. By a split made afterwards, the 71 that are based on transition metals give 21% against 28%, with 83% of clearly different pairs in the right order, where our bar is 85%. All ten that measure over 300 µΩ cm came out at 0.4 to 0.7 of that. Only one of the 93 held nitrogen, and none was a boride or phosphide of an early transition metal.", "numerical_tests": "In tests on other cells, a 4×4×4 mesh moved seven resistivities by −2 to +7%. In PBEsol, 200 atoms moved three glasses' by about 1%, and raised a better conductor's by 19%. Our own sum on VASP's matrix elements agreed within 3% in three cells, in r²SCAN and PBEsol.", "cautions": ["Some of these results are doubtful; see the notes after them."], "at_300_k_microohm_cm": 168.0, "its_standard_error_over_the_cells": 2.0, "by_cell_microohm_cm": {"1": 175.0, "2": 164.0, "3": 165.0, "4": 172.0, "5": 166.0, "6": 166.0}, "at_other_broadenings_microohm_cm": {"0.05 eV": 177.0, "0.2 eV": 163.0, "0.4 eV": 153.0}, "notes_on_the_results": {"cautions": ["In cells 1 and 4, Bragg reflections are stronger than in most of our glasses, and such partial order can lower the resistivity.", "In cells 2 and 4, the program found no broadening at which the conductivity is level at 300 K.", "Among the checked alloys that were calculated at 100 to 200 µΩ cm, one constant did as well as this method (22%), so a small difference from another such alloy may not be real."]}}, "thermal_conductivity": {"method": "The electrons' part is from the same Kubo–Greenwood sums, in r²SCAN without spin, by our plane-wave PAW DFT code. The vibrations' part is by the harmonic theory of Allen and Feldman, in r²SCAN without spin, by our plane-wave PAW DFT code. That relaxed the atoms of cells 1 and 2 again, and found the force constants by perturbation theory, at 500 eV and Γ with the levels smeared by 0.2 eV. They were interpolated to 4×4×4 wavevectors, and the theory's delta function was given a standard deviation of 0.47 to 0.49 meV. The structure is frozen at every temperature. Anharmonicity and the long free paths of sound waves are left out.", "known_error": "It failed our check on 17 totals from laboratories, with a root-mean-square error of the logarithm of 44%, against 42% for a guess from one resistivity for all. Without one paper's three Fe–Sn films, whose values are indirect, those are 27 and 39%. By a split made afterwards, the seven non-magnetic ones, all bulk glasses of Zr or Pd, give 9 and 15%, but are too few to judge by. The electrons' part has the resistivity's error. In five non-magnetic glasses the vibrations' part was 0.4 to 0.8 of what the measured total leaves after the Wiedemann–Franz law. Only room temperature was compared.", "total_at_300_k_w_per_m_k": 4.93, "electrons_part_at_300_k_w_per_m_k": 4.42, "their_lorenz_number_v2_per_k2": 2.48e-08, "vibrations_part_at_300_k_w_per_m_k": 0.51, "total_by_temperature_w_per_m_k": {"100 K": 1.87, "150 K": 2.66, "200 K": 3.42, "250 K": 4.18, "300 K": 4.93, "400 K": 6.44, "500 K": 7.97, "600 K": 9.52}}, "thermopower": {"method": "The same Kubo–Greenwood sums, in r²SCAN without spin, by our plane-wave PAW DFT code.", "known_error": "It isn't converged in the mesh or the broadening, and halving or doubling that flipped its sign in about a third of 270 alloys. In three papers' nine glasses, eight of them based on Ca or Ga, its sign was right, and its root-mean-square error was 4 µV/K, against 6 for guessing zero. It didn't follow their changes with composition.", "at_300_k_microvolt_per_k": -1.0, "its_standard_error_over_the_cells": 1.0, "at_other_broadenings_microvolt_per_k": {"0.05 eV": 1.3, "0.2 eV": -0.3}}, "density_of_states": {"method": "Our sums over the same levels, in r²SCAN without spin, by our plane-wave PAW DFT code, each broadened by exp(−x²/s²) with s = 0.15 eV, and counting both spins.", "known_error": "It wasn't checked against measurements. A measured Sommerfeld coefficient is larger than the bare one, by the electrons' coupling to vibrations and spins.", "at_the_fermi_level_per_ev_and_atom": 0.58, "bare_sommerfeld_coefficient_mj_per_k2_and_mole_of_atoms": 1.4, "by_depth_below_the_fermi_level_per_ev_and_atom": {"0.5 eV": 0.7, "1 eV": 0.81, "1.5 eV": 0.94, "2 eV": 1.04, "2.5 eV": 1.14, "3 eV": 1.15, "3.5 eV": 0.9, "4 eV": 0.62, "4.5 eV": 0.6, "5 eV": 0.7, "5.5 eV": 0.56, "6 eV": 0.34, "6.5 eV": 0.24, "7 eV": 0.19, "7.5 eV": 0.15, "8 eV": 0.13}}, "thermodynamics": {"method": "Our harmonic sums over the modes of cells 1 and 2, in r²SCAN without spin, by our plane-wave PAW DFT code, at constant volume and with no part for electrons or spins.", "known_error": "They weren't checked against measurements. They leave out anharmonicity, expansion, the glass transition and the configurational entropy.", "heat_capacity_j_per_g_k": {"100 K": 0.104, "150 K": 0.128, "200 K": 0.14, "250 K": 0.147, "300 K": 0.15, "400 K": 0.155, "500 K": 0.157, "600 K": 0.158}, "vibrational_entropy_at_300_k_j_per_k_and_mole_of_atoms": 34.9, "zero_point_energy_mev_per_atom": 30.9}, "notes_on_the_results": {"remarks": ["2 of the 6 melts showed Bragg peaks at first, and ended amorphous only when cooled again, faster."]}, "run_times": ["r²SCAN ground state and Kubo–Greenwood sums in our DFT code, 6 runs (97 to 103 atoms): 228 to 310 s each on 16 vCPUs (AMD EPYC).", "r²SCAN relaxation, perturbation theory and Allen–Feldman sums in our DFT code, 2 runs (97 to 103 atoms): 680 to 781 s each on 16 vCPUs (AMD EPYC)."]}